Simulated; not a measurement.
{"formula": "BaGa2Sn2", "space_group": "I4/mmm", "property": "electric field gradients and quadrupole couplings", "method": {"name": "r²SCAN", "program": "dft", "known_error": "In our tests on 74 crystals, 83 quadrupole couplings of various elements lay typically 10% from the measured ones, and within 25% four times in five, though small ones can be far off."}, "notes": ["The gradients are for atoms at rest. Vzz is the tensor's principal value of largest size. A coupling is the size of eQVzz/h, for the isotope's tabulated quadrupole moment Q (Stone, IAEA, INDC(NDS)-0833, 2021).", "Spin–orbit coupling is left out, which can move the gradients at and beside Sn. In our tests it moved some heavy elements' by next to nothing, and Bi's in Bi₂Se₃ by over half.", "The remaining notes are on the crystal's structure and ground state.", "r²SCAN puts grey tin, the reference for Sn, about 0.1 eV per atom too far below white tin, the metal (against the real difference in Mehl et al., arXiv:2010.07168). So a metal's formation energy can be about 0.1 eV too high for each Sn atom, as our fit to measured intermetallics also finds, with a wide scatter. That changes its energy above the hull only where elemental Sn is a competing phase."], "caution": "Some of these results are doubtful; see the notes after them.", "structure": {"cell": {"a": 5.07, "c": 10.483}, "sites": [["Ba", "2a", 0, 0, 0], ["Ga", "4e", 0, 0, 0.379], ["Sn", "4d", 0, 0.5, 0.25]], "relaxed_in": "r²SCAN", "starting_structure": "a calculated one from the Alexandria database"}, "values": {"sites": {"Ba": {"Vzz_1e21_V_per_m2": 0.21, "asymmetry": 0.0, "isotope": "137Ba", "quadrupole_coupling_size_MHz": 1.19, "highest_NQR_line_MHz": 0.594}, "Ga": {"Vzz_1e21_V_per_m2": -4.32, "asymmetry": 0.0, "Vzz_axis": "along c (towards a neighbouring Ga)", "isotope": "69Ga", "quadrupole_coupling_size_MHz": 17.9, "highest_NQR_line_MHz": 8.94}, "Sn": {"Vzz_1e21_V_per_m2": -17.3, "asymmetry": 0.0}}}, "ground_state": {"method": "r²SCAN", "program": "dft", "energy_above_hull_meV_per_atom": 35, "magnetic_order": "none"}, "notes_on_the_results": {"notes": ["By Löwdin's projections, Ga's p orbital along the axis of Vzz holds 0.77 electrons, and the two across it 0.70 each on average. These counts move charge from anions to cations, so they compare only between sites with like neighbours, and to about 0.03 electron. In our tests an imbalance of under 0.2 electron followed the gradient poorly.", "At Ba and Sn, a coarser mesh of k-points may change the gradient by up to a quarter, or by 0.04 × 10²¹ V/m² where it is small."]}, "run_times": {"this_property": ["r²SCAN single point with electric field gradients (5 atoms, 3,200 k-points): 10 s on 16 vCPUs (AMD EPYC).", "r²SCAN single point with electric field gradients (5 atoms, 1,600 k-points): 15 s on 4 vCPUs (AMD EPYC).", "r²SCAN single point (5 atoms, 800 k-points): 11 s on 4 vCPUs (AMD EPYC).", "Together these used 4.4 vCPU-minutes."]}}